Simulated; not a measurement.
{"film": "amorphous In–Zn oxide (In:Zn = 1:2)", "defect": "one added H", "method": "Plane-wave PAW DFT in VASP 6.6.1, with the potentials In_d, Ga_d_GW, Zn, O and H, at 450 eV, in a periodic amorphous cell of about 72 metal atoms, made self-consistent at the one k-point (¼, ¼, ¼). Each run begins with a rough one in PBEsol, which in a charged cell gives a BRMIX warning, as it starts from neutral atoms. Every run is a single point at a structure that r²SCAN relaxed in our DFT code, in a cell that a learned potential had quenched. A defect's structure is a minimum from a search about one site. It needn't be the lowest there, nor its charge the stable one. The cell has one defect for about 100 O, and a uniform background cancels any charge. Its O are matched to the perfect film's by the least movement, which also names any vacant site, and a distance from the defect is from the nearest of that site and its H. r²SCAN and LAK are meta-GGAs, and HSE06 is a screened hybrid. A shift is a core electron's binding energy, as XPS sees it, less its element's mean in the perfect cell. An initial-state shift has no hole, and is that of the depth of r²SCAN's 1s level, for the metals too. A shift with the hole comes from the cost in total energy of taking an electron from one atom's O 1s, In 3d, Ga 2p or Zn 2p shell and out of the cell, while the valence electrons relax, without spin, and the atoms and the other core electrons are held. That cost less the 1s level's depth is set against its mean over eight O, or two atoms of that metal, drawn at random from the perfect cell, and the difference is added to the initial-state shift. A defect's cell is aligned with the perfect one on the levels of the half of the atoms that lie furthest from the defect. The atoms described are any hydroxyl's O, the nearest metal to any H on metal and, where electrons are trapped, the nearby metal or pair of metals whose spheres gain most s electrons in r²SCAN. Beside an H, those must also match the metals that hold the electrons in our DFT code. If that leaves no O or no metal, the most changed one is added, which is that within 4 Å whose 1s level the defect moves most, up or down. In, Ga and Zn count as bonded to O within 2.65, 2.35 and 2.5 Å, and to H within 2.45, 2.2 and 2.25, and H to O within 1.3.", "film's_making": "The film is modelled by 7 cubic, periodic and stoichiometric cells of 156 atoms, with no surface and no hydrogen of their own. A learned potential cooled each from a melt, at 10 K/ps from 1,900 to 700 K, at no pressure. 1 more of this film's cells was dropped for beginning to crystallise. r²SCAN relaxed the cells to zero pressure, though a cube keeps a shear stress of about 1 GPa, and aged them: it put a vacancy (neutral, and +2) or a proton at each O, or a hydride beside each metal atom, relaxed, undid that and relaxed again, and kept any form that was over 0.04 eV lower with no O–O or metal–metal bond. A wider search can still find lower ones. A sputtered or ALD film isn't made so, and its structure may differ.", "known_errors": "An initial-state shift can have the wrong sign beside a defect: in our first 450 or so defects, r²SCAN's hole added 0.4 to 1.0 eV at a hydroxyl, and took 0.3 to 1.0 eV from a metal with trapped electrons, 0.2 ± 0.1 from a hydride's metal and 0.1 ± 0.2 from an O beside a vacancy. Beside a charged defect that was alone, with no free carriers, the shifts would be roughly 0.2 eV higher for each positive charge and lower for each negative one, which can be 100% of them, and that isn't added. The few drawn atoms leave the zero of the shifts with a hole unsure by about 0.04 eV, or 8% of a shift of 0.5 eV. In five defects' cells, a cutoff of 600 eV or four k-points moved r²SCAN's shifts by at most 0.01 eV, or 2% of their mean size. Between gases, such shifts were within about 5% of those of PySCF with all electrons, though each metal had only two or three gases. No larger cell was tried, and no second code has repeated a film.", "lab_check": "Against hydroxyls' measured O 1s shifts in eight crystalline hydroxides and oxyhydroxides, r²SCAN's were 14% (0.16 eV) off on average, mostly too small, which passes our bar of 25%. LAK's and HSE06's were 12% off. In amorphous InGaZnO₄, ZnGa₂O₄ and ZnAl₂O₄, seven separations of O 1s from a metal's line, less the same in that metal's own oxide, were 92% (0.23 eV) off in r²SCAN, which misses that bar, though the sources themselves scatter by 0.1 to 0.3 eV. The shifts of metal–metal bonds in GaSe and InSe had the right sign and were 33% too small, but are too few for a test. No shift at a vacancy or a hydride was checked.", "series": "XPS shifts: added H atoms in amorphous In–Zn oxide (In:Zn = 1:2)", "cell": {"name": "cell 6, site 117", "atoms_with_no_defect": "In24 Zn48 O84", "side_Å": 12.61, "film's_density_g/cm³": 6.17}, "charge": "−1", "hydrogen_is": "H on metal", "atoms_within_4_Å_of_the_defect_or_described_below,_by_their_numbers_in_this_cell,_xyz_in_Å": "H 156: 0.00 0.00 0.00; Zn 56: -0.70 1.60 -0.15; In 17: -1.21 -1.20 1.08; In 3: 1.31 -0.15 -1.65; O 103: 1.05 1.93 -1.24; O 84: 1.17 -2.11 -1.06; O 88: -2.28 0.74 1.14; O 79: 0.48 -1.20 2.37; Zn 64: -1.77 -0.51 -2.19; O 117: -2.10 -1.84 -0.72; O 104: -2.03 1.34 -1.58; Zn 36: 1.99 -0.02 2.17; O 149: 1.57 1.80 2.06; O 116: -0.10 -0.76 -3.18; O 92: -0.50 3.22 0.91; In 9: 1.43 -2.94 0.91; Zn 40: -0.13 2.36 2.71; O 120: 2.98 -1.58 1.37; O 73: -0.63 -3.43 1.15; Zn 31: 1.39 3.47 0.05; O 154: -2.29 -1.42 2.94", "about_this_form": ["This form came from a search for H on metal, which usually isn't the lowest at this charge: in r²SCAN a hydroxyl beside a metal–metal bond is often lower.", "The film doesn't go back once this defect is undone, so its changes include a lasting rearrangement."], "atoms": [{"line": "O 1s of atom 84", "is": "the most changed O within 4 Å", "neighbours_(and_how_many_O_each_metal_has)": "In at 2.06 Å (4 O), In at 2.15 Å (6 O), In at 2.29 Å (6 O)", "from_the_defect_Å": 2.64, "in_the_perfect_film": "Zn at 2.08 Å (5 O), Zn at 2.13 Å (4 O), In at 2.13 Å (5 O), In at 2.20 Å (6 O)", "moved_from_there_Å": 2.21, "initial-state_shift_in_r²SCAN_eV": -0.57, "of_which_the_change_from_the_perfect_film_eV": -0.43, "shift_with_the_hole_eV": {"r²SCAN": -0.79, "LAK": -0.76, "HSE06": -0.79}}, {"line": "Zn 2p of atom 56", "is": "the nearest metal to an H on metal", "neighbours": "O at 1.94, 1.97, 2.08 and 2.22 Å; H at 1.75 Å; nearest metal Zn at 2.81 Å", "from_the_defect_Å": 1.75, "in_the_perfect_film": "O at 1.98, 2.01, 2.08, 2.08 and 2.21 Å; nearest metal Zn at 2.77 Å", "moved_from_there_Å": 0.14, "initial-state_shift_in_r²SCAN_eV": 0.24, "of_which_the_change_from_the_perfect_film_eV": 0.49, "shift_with_the_hole_eV": {"r²SCAN": 0.03, "LAK": 0.0, "HSE06": 0.01}}], "other_atoms_within_4_Å": {"columns": "the atom (and its neighbours), its distance from the defect in Å, its initial-state shift in r²SCAN, and the change in that from the perfect film, in eV", "rows": ["In 17 (5 O and 1 H, was 6 O) 2.02 0.07 0.26", "In 3 (4 O and 1 H, was 5 O) 2.11 0.23 0.06", "O 103 (InZn3) 2.53 -0.01 0.34", "O 88 (In2Zn2) 2.66 -0.19 -0.04", "O 79 (In3Zn) 2.70 -0.32 0.09", "Zn 64 (4 O) 2.87 -0.17 0.05", "O 117 (In2Zn2) 2.89 0.11 -0.02", "O 104 (InZn3) 2.90 -0.04 0.03", "Zn 36 (4 O) 2.95 -0.10 0.08", "O 149 (Zn3) 3.15 -0.29 0.10", "O 116 (In2Zn2) 3.27 0.21 -0.22", "O 92 (InZn3) 3.38 -0.03 0.13", "In 9 (6 O, was 5 O) 3.39 -0.29 -0.38", "Zn 40 (4 O) 3.60 -0.02 0.02", "O 120 (InZn3) 3.64 0.05 -0.25", "O 73 (In4) 3.67 -0.12 -0.03", "Zn 31 (5 O, was 4 O) 3.74 -0.09 0.13", "O 154 (In3Zn) 3.99 -0.05 0.04"]}, "initial-state_shifts_in_r²SCAN_of_the_cell's_84_O": {"mean_change_from_the_perfect_film_of_the_12_within_4_Å_eV": -0.02, "greatest_eV": {"here": 0.69, "at_the_same_sites_in_the_perfect_film": 0.61}, "number_over_+0.8_eV": {"here": 0, "at_the_same_sites_in_the_perfect_film": 0}}, "rough_addition_to_the_shifts_beside_the_defect_if_it_were_alone,_with_no_background_or_free_carriers,_as_a_point_charge_in_the_film's_calculated_static_permittivity_eV": -0.19, "mean_seconds_for_one_hole_on_16_vCPUs,_with_the_last_two_starting_from_r²SCAN's_orbitals": {"the start in PBEsol": 346, "r²SCAN": 576, "LAK": 704, "HSE06": 3916}, "run_times": ["r²SCAN ground state, with core levels and field gradients, in VASP, 2 runs (156 to 157 atoms): 397 to 538 s each on 16 vCPUs (AMD EPYC, Intel Xeon).", "single points with a core hole in r²SCAN, then LAK, then HSE06, in VASP, 2 runs (157 atoms): 4,439 to 6,650 s each on 16 vCPUs (AMD EPYC).", "LAK ground state, with core levels and field gradients, in VASP (157 atoms): 567 s on 16 vCPUs (Intel Xeon).", "HSE06 ground state, with core levels and field gradients, in VASP (157 atoms): 2,077 s on 16 vCPUs (Intel Xeon)."]}